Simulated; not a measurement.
{"formula": "Hf3MoMn8", "space_group": "P1", "property": "plasma frequency and Fermi velocity", "method": {"name": "r²SCAN", "program": "The DFT code and BoltzTraP2 26.3.1", "known_error": "In our tests on 28 metals, its plasma frequencies missed the measured ones by 13% in the median and were mostly too high, most of all in the magnets Fe and FeSn, at 1.7 and 2.6 times the measured."}, "notes": ["BoltzTraP2 interpolated the bands from 1460 irreducible k-points. The sums over the Fermi surface are at 300 K, without spin–orbit coupling. The plasma frequency is Drude's, unscreened. All electrons are taken to have one mean free path λ, which isn't calculated. Correlations that make electrons heavier are left out.", "These are the figures of the magnetic order that is given, and can change much with that order.", "The remaining notes are on the crystal's structure and ground state.", "A non-collinear magnetic order, of which none was calculated, may be lower.", "r²SCAN can give a metal moments that are too large, or that the real one lacks, and can choose the wrong order.", "r²SCAN's large moments on Mn made several metals' volumes over 5% too large in our tests."], "caution": "The crystal's structure or ground state is in some doubt; see the notes after the results.", "values": {"plasma_frequency_eV": 1.74, "rms_fermi_velocity_1e5_m_per_s": 1.54, "resistivity_times_mean_free_path_1e-16_ohm_m2": 27.8, "lowest_plasma_frequency_eV": 1.52, "highest_plasma_frequency_eV": 1.9, "resistivity_times_mean_free_path_along_best_axis_1e-16_ohm_m2": 24.4, "resistivity_times_mean_free_path_along_worst_axis_1e-16_ohm_m2": 35.2, "spin_polarisation_of_current_percent": 6}, "structure": {"cell": {"a": 5.045, "b": 5.066, "c": 8.68, "alpha": 74.27, "beta": 73.58, "gamma": 60.45}, "sites": [["Hf", "1a", 0, 0, 0], ["Hf", "1a", 0.1512, 0.1311, 0.622], ["Hf", "1a", 0.53, 0.51, 0.4822], ["Mo", "1a", 0.6211, 0.6257, 0.1185], ["Mn", "1a", 0.0721, 0.5702, 0.8084], ["Mn", "1a", 0.0748, 0.5702, 0.3043], ["Mn", "1a", 0.0762, 0.0698, 0.3028], ["Mn", "1a", 0.3101, 0.3218, 0.0564], ["Mn", "1a", 0.5743, 0.0697, 0.3051], ["Mn", "1a", 0.5751, 0.0686, 0.8098], ["Mn", "1a", 0.5757, 0.5711, 0.8102], ["Mn", "1a", 0.8388, 0.8173, 0.5571]], "relaxed_in": "r²SCAN", "starting_structure": "a calculated one from the Alexandria database"}, "ground_state": {"method": "r²SCAN", "program": "dft", "energy_above_hull_meV_per_atom": 67, "magnetic_order": "ferrimagnetic", "kind_of_order_is_decided_in_this_method": false}, "notes_on_the_results": {"notes": ["The plasma frequency is 1.90 eV at 9° from the normal to the ac plane, 1.77 at 9° from a and 1.52 at 12° from c, with a root mean square of 1.74.", "The resistivity times λ is 24.4 × 10⁻¹⁶ Ω m² at 10° from the normal to the ac plane, 26.0 at 5° from a and 35.2 at 15° from c, with a harmonic mean of 27.8.", "The mean plasma frequency is 1.26 eV for the majority spin and 1.19 eV for the minority spin, which add in squares. In these sums the two spins have 0.46 and 0.29 states per eV and atom, with root-mean-square velocities of 1.43 and 1.70 × 10⁵ m/s. With one relaxation time, the current's spin polarisation is 6%, in favour of the majority spin.", "The remaining notes are on the crystal's structure and ground state.", "The crystal's relaxation began in space group R3m with 12 atoms in the primitive cell, and didn't keep that symmetry.", "The magnetic order is undecided, since the lowest states are too close to rank with confidence."]}, "run_times": {"this_property": ["r²SCAN single point with band energies, 8 runs (12 atoms, 512 k-points, spin-polarised): from 2.4 min (bands at 313 k-points) to 5.1 min (bands at 487 k-points) on 16 vCPUs (Intel Xeon), summing to 32 min.", "BoltzTraP2, band interpolation and Boltzmann transport, 3 runs (12 atoms, 16 bands): from 5 s (226 irreducible k-points) to 10 s (1,460 irreducible k-points) on 4 vCPUs (AMD EPYC), summing to 21 s.", "Together these used 8.7 vCPU-hours."]}}